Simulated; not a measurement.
{"formula": "CuSeF6", "space_group": "P-1", "property": "magnetic ground state among collinear orders", "method": {"name": "r²SCAN", "program": "dft", "known_error": "On insulators without a U in our tests, it told rightly whether a magnet has a net moment or is an antiferromagnet in 124 of 135, missed measured ordered moments by 0.4 μB on average, and gave an order to 9 of 22 that really have none. Its competing phases and elements may have used any of our builds. Put on one zero, their energies agreed within 0.13 meV per atom in nine of ten, but about one magnetic run in fifty ended in another state."}, "notes": ["The moments are spins alone, and a site's is that within a sphere whose radius is about 0.4 of its atom's shortest bond.", "A label such as F2 counts that element's sites, in the structure's order."], "caution": "Some of these results are doubtful; see the notes after them.", "structure": {"cell": {"a": 4.995, "b": 5.083, "c": 5.375, "alpha": 62.97, "beta": 89.66, "gamma": 61.83}, "sites": [["Cu", "1a", 0, 0, 0], ["Se", "1f", 0.5, 0, 0.5], ["F", "2i", 0.1253, 0.1264, 0.247], ["F", "2i", 0.2441, 0.1363, 0.7476], ["F", "2i", 0.408, 0.4597, 0.2684]], "relaxed_in": "r²SCAN", "starting_structure": "a calculated one from the Alexandria database"}, "values": {"magnetic_order": "antiferromagnetic", "kind_of_order_is_decided_in_this_method": true, "net_moment_μB_per_formula_unit": 0.0, "site_moments_μB": {"Cu": [0.75, -0.75], "F2": [0.04, -0.04], "F1": [0.04, -0.04]}, "list_of_orders": [{"order": "the ground state's order (spins opposed in 2/3 of the Cu–Cu pairs at 5.16 Å and 2/3 at 5.46 Å)", "energy_meV_per_magnetic_atom": -23}, {"order": "parallel spins", "energy_meV_per_magnetic_atom": 0}, {"order": "spins opposed in none of the Cu–Cu pairs at 5.16 Å and all at 5.46 Å", "energy_meV_per_magnetic_atom": 1.5}, {"order": "spins opposed in 2/3 of the Cu–Cu pairs at 5.16 Å and 1/3 at 5.46 Å", "energy_meV_per_magnetic_atom": 4.1}]}, "ground_state": {"method": "r²SCAN", "program": "dft", "energy_above_hull_meV_per_atom": 142}, "notes_on_the_results": {"notes": ["By their coarse meshes of k-points, the list's energies can be several meV off.", "The crystal's relaxation began in space group R-3 with 8 atoms in the primitive cell, and didn't keep that symmetry.", "Spins are opposed in all of the Cu–Cu pairs at 5.00 Å and in all at 5.08 Å. The spins form alternating (111) layers, 3.7 Å apart.", "This is the lowest state found from seven collinear starts. The list's distances and energies, per Cu, are from rougher runs with fewer k-points, on the structure to which parallel spins first relaxed. With the two compared states relaxed and with the full k-points, this state lies 7.8 meV per Cu below parallel spins. The list leaves out the state without moments, which lies at +156.", "The starting structure's symmetry leaves electrons in a partly filled degenerate level, which this order's lower symmetry splits. Parallel spins weren't found with the same distortion, so the small difference between the two may hold more than a coupling of the spins.", "Without a U, the gap in r²SCAN of a compound with moments on an open d shell can be several times too narrow."]}}